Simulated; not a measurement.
{"formula": "MgRuRh6", "space_group": "P4/mmm", "property": "orbital make-up of the electronic states", "method": {"name": "r²SCAN, with Löwdin's projections of the states", "program": "our DFT code", "known_error": "In our tests on 61 crystals, our DFT code and VASP agreed within 0.05 eV on a centre and 1 point on a share nine times in ten, but another choice of orbitals often changes a share by 10 to 60% of itself, and typically moves a centre by 0.1 eV, or by 0.3 for an early metal's d and 0.7 for a metal's p."}, "notes": ["Our DFT code projects the states on free atoms' orbitals, made orthogonal by Löwdin's method, and our own script averages over energy, so counts and shares are approximate.", "A shell's centre is the mean energy of the middle 80% of its filled states, over all its element's atoms, and its marks are the means around their 10% and 90% points. Its count includes its share of the bonds, so a formally empty shell has one too.", "Energies are from the Fermi level, and states are counted down to −12 eV. A shell may have gaps between its marks, so its centre is a mean and needn't be a level. Weight in a distant band can pull a mark far out, and the centre too.", "Densities of states are of both spins, and are converged to about 5%, except beside narrow peaks and in dips. Those at the Fermi level are averaged over about 0.1 eV, so beside a steep edge they take in its tail.", "The rest of the states lies in shells that aren't named, such as most elements' outer s, or in no orbital, as between the atoms. Most metals' empty p shells aren't projected on, so their neighbours' counts and shares take in part of that weight."], "structure": {"cell": {"a": 3.806, "c": 7.689}, "sites": [["Mg", "1a", 0, 0, 0], ["Ru", "1b", 0, 0, 0.5], ["Rh", "1c", 0.5, 0.5, 0], ["Rh", "1d", 0.5, 0.5, 0.5], ["Rh", "4i", 0, 0.5, 0.2584]], "relaxed_in": "r²SCAN", "starting_structure": "a calculated one from the Alexandria database"}, "values": {"filled_shells": {"Ru 4d": {"electrons_per_atom": 7.1, "centre_eV": -3.18, "lower_mark_eV": -5.5, "upper_mark_eV": -0.6}, "Rh 4d": {"electrons_per_atom": 8.2, "centre_eV": -2.84, "lower_mark_eV": -5.2, "upper_mark_eV": -0.7}}, "states_at_the_fermi_level_per_eV_per_atom": 0.86, "mean_states_per_eV_per_atom_in_ranges_from_the_fermi_level": {"−1.5 to 0 eV": 1.3, "−0.3 to 0 eV": 1.02, "0 to 0.3 eV": 0.81, "0 to 1.5 eV": 0.92}, "shares_at_the_fermi_level_percent": {"Rh 4d": 74, "Ru 4d": 16, "the rest": 10}, "states_at_the_fermi_level_per_eV_per_atom_of_its_element": {"Ru 4d": 1.12, "Rh 4d": 0.85}}, "ground_state": {"method": "r²SCAN", "program": "our DFT code", "energy_above_hull_meV_per_atom": 28, "magnetic_order": "none"}, "notes_on_the_results": {"notes": ["Within 1.5 eV of the Fermi level the density of states, per eV and atom and averaged over about 0.1 eV, is highest (1.76) at −1.00 eV. Within 1.5 eV of the Fermi level it is lowest (0.31) at the upper end of that range."]}, "run_times": {"this_property": ["Our DFT code, r²SCAN single point with density of states (8 atoms, 405 k-points, 2,601-point k-mesh for the density of states): 40 s on 4 vCPUs (AMD EPYC)."]}}